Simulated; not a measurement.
{"property": "capture of carriers at a defect's level", "host": "Hf₀.₅Zr₀.₅O₂ in hafnia's polar orthorhombic form, with Hf and Zr in alternate (001) planes", "formula": "HfZrO4", "space_group": "Pc", "defect": "Mg on a site of Hf next to Y on a site of Zr", "symbol": "Mg_Hf–Y_Zr", "level": "(+1/0)", "series": ["Capture at the levels of Mg_Hf–Y_Zr in Hf₀.₅Zr₀.₅O₂ in hafnia's polar orthorhombic form, with Hf and Zr in alternate (001) planes", "Capture at the (+1/0) level of Mg_Hf in Hf₀.₅Zr₀.₅O₂ in hafnia's polar orthorhombic form, with Hf and Zr in alternate (001) planes, alone and with a neighbouring defect", "Capture at the (+1/0) level of Y_Zr in Hf₀.₅Zr₀.₅O₂ in hafnia's polar orthorhombic form, with Hf and Zr in alternate (001) planes, alone and with a neighbouring defect"], "method": "Every value is calculated by DFT, and not measured, in our plane-wave PAW DFT code. Each is under its method's name: the screened hybrid HSE06; DD-r²SCAN, which is r²SCAN with a share of 1/ε∞ = 0.205 of unscreened exact exchange; the middle-range hybrid HISS; or plain r²SCAN, whose gap is too narrow. The cell has 144 sites, on r²SCAN's lattice, with one mean-value k-point and smooth cutoffs centred on 510 eV (HSE06 and HISS) and 540 eV (DD-r²SCAN and r²SCAN). Each charge's start came from a search of many sites, shapes and spins in r²SCAN and HSE06, on an earlier build. HSE06 relaxed those starts. To find two states that a downhill path joins, one charge's structure is then given the other charge and relaxed. Each method relaxed both states at those spins, and followed each along the line through the minima, with closed shells kept unpolarised. Lower electronic states were searched for at both minima's structures, and not at the other points. The points take a looser SCF tolerance than the default, which moved a test's energy by under 0.2 meV. Where the carrier leaves its orbital on the defect, the difference of the two curves is extended as a straight line. Levels have Kumagai and Oba's correction (Phys. Rev. B 89, 195205), and count from that method's own band edges. The ions beyond the cell are added, as a second vibration that a point charge displaces, to the relaxation energies, Huang–Rhys factors, light, barriers and cross-sections. Cross-sections follow Alkauskas, Yan and Van de Walle (Phys. Rev. B 90, 075202), on each method's anharmonic curves. All take HSE06's electron–phonon coupling with the bands within 26 meV of the edge, uncorrected for the cell's charge, and a point charge's Sommerfeld factor at HSE06's harmonic mean mass. That analysis is by our own code. There is no spin–orbit coupling, dispersion term, vibrational entropy or narrowing of the gap by vibrations.", "lab_check": {"result": "This kind missed most of the marks that were set before it was compared with measurements. Only its levels passed. The figures are HSE06's, mostly for Si, Ge and GaN, and no gate oxide or silicon nitride was checked.", "levels": "Passed in HSE06 and DD-r²SCAN, and missed in the other two. 55 of 57 were found, and missed by 0.13 eV on average (10% of the gap), and by up to 0.67. DD-r²SCAN's missed by 0.13, HISS's by 0.18 and r²SCAN's by 0.28. Differences within a host missed by 0.14 eV, which is 90% of their mean size, though those over 0.2 eV had the right sign in 93% of pairs. The only three in oxides (Ga₂O₃ and ZnO) were all about 0.4 eV too shallow (34 to 71% of their depth). HSE06's gaps of GaN and AlN are 8% too narrow, and the other hybrids' 5 to 16% too wide. Oxides' gaps may be further off.", "relaxation_energies": "Missed. 20 were too large by 0.17 eV on average (53% of the measured mean), as an offset and not a factor, and the other hybrids' were larger still. In GaN about 0.07 eV of that comes from how the measured ones are defined. Changes within a host were good to 28%, and those over 0.1 eV had the right sign in 96% of pairs. Ten phonon energies were 37% too low, largely as they leave out the ions beyond the cell.", "light": "Missed. All 16 energies were too low, by 0.45 eV on average (17%; DD-r²SCAN's missed by 12% and HISS's by 11%) and by up to 1.3 in ZnO, though changes over 0.2 eV within a host all had the right sign. Ten widths in GaN were within 11% on average, but their order was unreliable.", "cross_sections": "Missed badly. 30 of 44 got a value. The 16 that release under three times their relaxation energy were off by a median factor of 10, and by up to 10⁵. The other 14 were off by a median factor of about 6,000, and by up to 10¹⁰ or more, nearly all too low, as were all 7 at attractive centres.", "barriers": "Missed. The cross-sections' own had a value for only 11, which missed by 0.02 eV on average, or as much as their size. Of the 16 classical barriers on the curves, 8 were under 0.1 eV, and the rest were 0.12 to 2.3 eV. So a high barrier or a small cross-section here doesn't show that the real capture is slow."}, "known_error": "A random sample, of 69 levels of 25 defects, was repeated in HSE06 in a cell about twice as large, at one k-point. In gaps over 2 eV the levels moved by 0.3% of the gap on average, the relaxation energies by 1.5% of their mean and the barriers by 5% of theirs. In narrower gaps those were 1.3%, 7% and 27%, the last mostly in a few cases. Cross-sections typically moved under twofold, but at worst by over 10⁵ (in Ge). By the later, fuller set of those repeats, about one in nine distances between the minima, and one in seven Huang–Rhys factors, moved by 10% or more. Searching 26 crossings in all coordinates changed their barriers by about 20% of their mean, and lowered 5 by over 0.1 eV. In a small cell, VASP's HSE06 repeated 172 sums of the two relaxation energies to 0.3% of their mean in the wider gaps, and to 0.5% in the narrower. In one more it ended in another electronic state, and was 55% higher. A barrier that rests on an extended curve is rough. Searching 61 defects again, with three times the random moves, found a lower state at 7 of their 183 stable charges (4%).", "definitions": "Q is the mass-weighted distance along the straight line from the higher charge's minimum (x = 0) to the lower's (x = 1). A charge's relaxation energy is its energy at the other's structure above its own minimum. Its phonon energy is from the cell's curvature along Q about that minimum, and its Huang–Rhys factor counts the phonons in its relaxation. A barrier on the curves is the least classical energy at which the two states meet, with the carrier at its band's edge. Tunnelling or a crossing off the line can make a real activation energy far lower, and a repulsive centre's field adds to it. Marcus's is (released − λ)²/4λ, for the mean relaxation energy λ, where the two are within twofold. A capture is inverted if it releases more than the final charge's relaxation energy. Light's energies are vertical ones, between the level and that band's edge. They're given where they lie in the gap and both charges keep the carrier on the defect, and don't show that it glows. A width is at half height, for a Gaussian. It takes one vibration along the line for all those in the cell, and so is narrower than they would give wherever soft and stiff ones both take part. A cross-section is for direct capture by many phonons alone, into one final structure, and is the coefficient over √(3kT/m), with the density-of-states mass. It leaves out capture through excited or hydrogen-like states, other vibrations, Auger capture and light, so a real one can be far larger. The carrier is taken to be in its band, though many oxides trap holes by themselves. A host's atom between the sites, with an empty site beside it, has sometimes just swung aside by about 1 Å, with its bonds whole. A small v is a vacancy.", "notes_with_values_in_HSE06_unless_they_name_another_method": ["In this host HSE06 traps a hole with no defect, about 0.35 eV from its band's edge. So a defect binds one only by as much as its level is deeper than that.", "Some of these results are doubtful; see the notes after them."], "band_gap_eV": {"HSE06": 5.62, "DD-r²SCAN": 6.33, "HISS": 6.49, "r²SCAN": 4.47}, "level_above_valence_band_eV": {"HSE06": 0.7, "DD-r²SCAN": 1.0, "HISS": 1.11, "r²SCAN": -0.07}, "distance_between_the_minima_u½Å": {"HSE06": 3.47, "DD-r²SCAN": 3.4, "HISS": 3.44, "r²SCAN": 2.9}, "longest_move_of_an_atom_Å": {"HSE06": 0.6, "DD-r²SCAN": 0.58, "HISS": 0.58, "r²SCAN": 0.48}, "part_of_each_relaxation_energy_from_ions_beyond_the_cell_eV": 0.29, "states": [{"charge": 1, "net_spin_μB": 2, "structure_in_HSE06": "One Mg lies 0.57 Å from a 7-fold site of Hf, with 6 O at 1.94 to 2.20 Å. Those two atoms are 3.16 Å apart. Of the host's other atoms, these have drawn together: O–O from 2.72 to 1.31 Å and O–Hf from 3.44 to 2.71 Å.", "relaxation_is_a_rough_one_from_an_extended_curve_in": "HSE06, DD-r²SCAN, HISS and r²SCAN", "relaxation_energy_eV": {"HSE06": 1.42, "DD-r²SCAN": 1.47, "HISS": 1.61, "r²SCAN": 0.77}, "phonon_energy_meV": {"HSE06": 27, "DD-r²SCAN": 28, "HISS": 29, "r²SCAN": 23}, "Huang_Rhys_factor": {"HSE06": 45.0, "DD-r²SCAN": 46.0, "HISS": 50.0, "r²SCAN": 24.0}}, {"charge": 0, "net_spin_μB": 1, "structure_in_HSE06": "One Mg lies 0.44 Å from a 7-fold site of Hf, with 6 O at 1.97 to 2.41 Å. Those two atoms are 3.23 Å apart. Of the host's other atoms, these have drawn together: O–O from 2.72 to 1.46 Å and O–Hf from 3.44 to 2.73 Å. Of the host's other atoms, these have drawn apart: O–Hf from 2.14 to 3.25 Å.", "relaxation_energy_eV": {"HSE06": 1.7, "DD-r²SCAN": 1.77, "HISS": 1.89, "r²SCAN": 1.22}, "phonon_energy_meV": {"HSE06": 39, "DD-r²SCAN": 40, "HISS": 41, "r²SCAN": 38}, "Huang_Rhys_factor": {"HSE06": 40.0, "DD-r²SCAN": 41.0, "HISS": 43.0, "r²SCAN": 28.0}}], "electron_capture": {"reaction": "Mg_Hf–Y_Zr(+1) + e⁻ → Mg_Hf–Y_Zr(0)", "centre": "attractive", "energy_released_eV": {"HSE06": 4.92, "DD-r²SCAN": 5.33, "HISS": 5.38, "r²SCAN": 4.54}, "barrier_rests_on_an_extended_curve_in": "HSE06, DD-r²SCAN and HISS", "barrier_on_the_curves_eV": {"HSE06": "1.2 to over 2.5, by where the extension begins", "r²SCAN": "not found, as the level stops moving"}, "Marcus's_barrier_eV": {"HSE06": 1.81, "DD-r²SCAN": 2.12, "HISS": 1.88, "r²SCAN": "over 2.5"}, "emitted_light_eV": {"HSE06": 3.22, "DD-r²SCAN": 3.57, "HISS": 3.49, "r²SCAN": 3.32}, "its_width_at_0_K_eV": {"DD-r²SCAN": 0.55, "HISS": 0.59, "r²SCAN": 0.45}, "doubts_on_the_cross_section": "The coupling was taken at a minimum beyond the stretch over which the curves follow one orbital, so it may be another orbital's. An attractive centre often captures much faster through its hydrogen-like states.", "direct_multiphonon_cross_section_at_300_K_cm²": {"DD-r²SCAN": "under 1e-24", "HISS": "under 1e-24"}, "in_HSE06": {"coupling_eV_per_u½Å": 0.015, "coupling_taken_at": "Mg_Hf–Y_Zr(+1)", "Sommerfeld_factor_at_300_K": 9.2}}, "hole_capture": {"reaction": "Mg_Hf–Y_Zr(0) + h⁺ → Mg_Hf–Y_Zr(+1)", "centre": "neutral", "energy_released_eV": {"HSE06": 0.7, "DD-r²SCAN": 1.0, "HISS": 1.11, "r²SCAN": -0.07}, "barrier_rests_on_an_extended_curve_in": "HSE06, DD-r²SCAN, HISS and r²SCAN", "barrier_on_the_curves_eV": {"DD-r²SCAN": 0.05, "HISS": 0.05}, "Marcus's_barrier_eV": {"HSE06": 0.12, "DD-r²SCAN": 0.06, "HISS": 0.06, "r²SCAN": 0.29}, "absorbed_light_that_frees_the_carrier_eV": {"HSE06": 2.4, "DD-r²SCAN": 2.77, "HISS": 3.01, "r²SCAN": 1.14}, "doubts_on_the_cross_section": "The coupling was taken at a minimum beyond the stretch over which the curves follow one orbital, so it may be another orbital's.", "direct_multiphonon_cross_section_at_300_K_cm²": {"HSE06": 1.8e-16, "DD-r²SCAN": 1.9e-15, "HISS": 1.9e-15, "r²SCAN": 4.5e-19}, "its_range_among_the_hybrids_in_decades": 1.0, "in_HSE06": {"coupling_eV_per_u½Å": 0.018, "coupling_taken_at": "Mg_Hf–Y_Zr(+1)", "Sommerfeld_factor_at_300_K": 1.0, "coefficient_at_300_K_cm³_per_s": 1.4e-09, "cross_section_cm²": {"150 K": 5.7e-17, "450 K": 3.6e-16}, "its_activation_energy_near_300_K_eV": 0.05}}, "agreement_between_methods": {"the_level_lies": {"in the gap's lower half": "HSE06, DD-r²SCAN and HISS", "outside the gap": "r²SCAN"}, "the_lower_barrier_on_the_curves_is": {"the hole's": "DD-r²SCAN and HISS"}, "the_electron's_capture_is": {"inverted": "HSE06, DD-r²SCAN, HISS and r²SCAN"}, "the_hole's_capture_is": {"not inverted": "HSE06, DD-r²SCAN, HISS and r²SCAN"}, "range_of_λ_among_the_hybrids_as_percent_of_its_mean": 12}, "atoms_in_HSE06": {"orbital_that_takes_the_carrier": "By Löwdin's projections at x = 0.4 and one k-point, which can make like atoms differ, it has 48% on O4 (mostly p) and 34% on O7 (mostly p), and 3% on the half of the atoms that is furthest from the defect.", "bonds_and_near_distances_that_change_most_Å_from_+1_to_0": ["Zr1–O7 2.956 → 2.325", "O7–O12 2.93 → 3.48", "O7–Zr2 3.173 → 2.907", "O7–Mg1 2.202 → 2.408", "O7–O4 1.311 → 1.461", "O7–Hf1 2.294 → 2.148", "Zr2–O4 2.413 → 2.267"], "columns": "atom | place at x = 0, in Å from the defect's middle | move to x = 1, in Å | moments at x = 0 and 1, in μB | Bader charges likewise", "nearest_atoms": ["Y1 | -0.09 -0.90 1.29 | 0.01 0.03 -0.02 | 0.00 0.00 | 2.28 2.27", "Mg1 | 0.09 0.90 -1.29 | 0.01 0.13 -0.04 | 0.01 0.01 | 1.76 1.76", "O1 | -1.32 0.48 -0.03 | 0.01 0.03 -0.02 | 0.01 0.01 | -1.44 -1.44", "O2 | 1.35 0.10 -2.63 | -0.03 -0.07 0.01 | 0.01 0.00 | -1.44 -1.43", "O3 | 1.51 0.18 -0.04 | 0.00 0.06 -0.02 | 0.01 0.01 | -1.43 -1.43", "O4 | 0.15 2.85 -1.97 | 0.12 0.03 -0.07 | 0.48 0.00 | -0.43 -0.78", "O5 | -1.42 0.39 -2.61 | -0.01 -0.01 -0.01 | 0.00 0.00 | -1.41 -1.41", "O6 | 0.77 -2.72 0.50 | 0.00 0.02 -0.01 | 0.00 0.00 | -1.38 -1.38", "O7 | 1.39 2.66 -1.58 | 0.32 0.00 -0.50 | 0.42 0.00 | -0.47 -0.80", "O8 | 1.38 0.11 2.63 | 0.00 0.00 0.00 | 0.00 0.00 | -1.39 -1.39", "O9 | -0.73 -1.90 3.25 | 0.00 0.00 -0.02 | 0.00 0.00 | -1.38 -1.39", "O10 | -1.96 -1.97 0.47 | 0.00 0.02 0.01 | 0.00 0.00 | -1.36 -1.36", "O11 | -1.41 0.53 2.59 | 0.01 0.01 -0.01 | 0.00 0.00 | -1.39 -1.39", "O12 | 0.71 2.37 1.26 | 0.01 0.01 -0.02 | 0.58 0.59 | -0.97 -0.96", "O13 | 1.95 -2.58 3.08 | 0.00 0.00 0.01 | 0.00 0.00 | -1.38 -1.38", "O14 | 0.78 2.45 -4.52 | 0.00 0.01 -0.12 | 0.02 0.00 | -1.35 -1.35", "Zr1 | 2.55 1.34 -3.96 | -0.07 0.06 0.08 | 0.01 0.00 | 2.72 2.74", "O15 | 3.36 -1.89 0.53 | -0.01 0.01 0.00 | 0.00 0.00 | -1.37 -1.38", "O16 | -3.34 -2.60 3.10 | -0.01 0.04 0.00 | 0.00 0.00 | -1.38 -1.38", "Zr2 | -0.05 4.21 -3.95 | 0.03 -0.06 0.07 | 0.01 0.00 | 2.72 2.73", "O17 | 1.94 2.53 3.06 | 0.00 0.00 0.00 | 0.34 0.32 | -1.17 -1.18", "Hf1 | 2.91 4.34 -1.23 | -0.05 -0.07 -0.03 | 0.01 0.00 | 2.75 2.77"]}, "curves_in_HSE06": {"columns": "x | Q in u½Å | the cell's energy in eV above its own minimum, of Mg_Hf–Y_Zr(+1) | of Mg_Hf–Y_Zr(0). Brackets mark a point that the curve leaves out, as one charge's electrons are changing their state there or before it, and a dash one that wasn't obtained.", "points": ["-1.55 | -5.39 | 2.626 | –", "-1.17 | -4.07 | 1.428 | –", "-0.77 | -2.67 | 0.601 | –", "-0.36 | -1.25 | 0.131 | (1.811)", "0.00 | 0.00 | 0.000 | (1.414)", "0.20 | 0.69 | 0.043 | 1.011", "0.40 | 1.39 | 0.175 | 0.617", "0.60 | 2.08 | 0.389 | 0.297", "0.80 | 2.78 | (0.638) | 0.080", "1.00 | 3.47 | (0.740) | 0.000", "1.27 | 4.41 | (0.902) | 0.178", "1.48 | 5.15 | (1.342) | 0.637", "1.69 | 5.87 | (2.127) | 1.439", "1.89 | 6.57 | (3.310) | 2.639"]}, "host_crystal": {"primitive_cell_Å": ["0.0000 5.0511 0.0000", "-0.0077 0.0000 5.0781", "5.2654 0.0000 -0.0080"], "supercell_matrix": [[-2, 1, -1], [1, -2, -1], [-1, -2, 1]], "nearest_image_Å": 12.5, "means_over_directions_in_r²SCAN": {"optical_permittivity": 4.88, "static_permittivity": 23.6, "mean_longitudinal_optical_phonon_meV": 83}, "masses_of_one_band_and_valley_in_HSE06": {"electron": {"density_of_states": 1.8, "harmonic_mean": 1.8}, "hole": {"density_of_states": 2.5, "harmonic_mean": 1.7}}}, "notes_on_the_results": {"notes_with_values_in_HSE06_unless_they_name_another_method": ["The search for starts, in HSE06 or r²SCAN, met a state well under its own lowest Mg_Hf–Y_Zr(+1), at this charge or another, in which the host had rearranged further or another defect had formed. That state wasn't taken as a start.", "This Mg_Hf–Y_Zr(0) lies 0.06 eV above the lowest that was found at that charge. The level between the two charges' lowest states is at 0.64 eV from the valence band's edge.", "The search for starts, in HSE06 or r²SCAN, met a state well under its own lowest Mg_Hf–Y_Zr(0), at this charge or another, in which the host had rearranged further or another defect had formed. That state wasn't taken as a start.", "In HSE06 the range of the electron's barrier includes an extension from a point at which two orbitals seem to mix, which tends to be too high.", "In HSE06, DD-r²SCAN and r²SCAN the carrier changes its orbital on the defect between the minima. The curves keep to one orbital, so barriers beyond that change are less sure.", "In r²SCAN the level lies outside the gap, so one of the two charges would give up its carrier to a band.", "In r²SCAN the level stops moving along the line before it reaches the conduction band. An excited state, which an extended curve may follow, or other motions could still take it there, so this doesn't show that electrons are captured slowly.", "In r²SCAN the carrier moves to other atoms on the way to the conduction band, and the curves follow it. Its first orbital might still reach the band.", "With no defect, this host traps two holes in HSE06 as an O–O bond, and this level is little deeper than that, if at all. "]}, "run_times": ["HSE06 relaxation and search for lower electronic states in our DFT code, 3 runs (144 atoms): 45 to 46 s each on one H100.", "HSE06 in our DFT code: both charges' relaxations, the points of both curves, and the searches for lower electronic states (144 atoms): 296 s on one H100.", "HSE06 relaxation of the perfect supercell, and band edges in the primitive cell, in our DFT code (144 atoms): 24 s on one H200.", "HSE06 electron–phonon couplings with the band edges in our DFT code (144 atoms): 207 s on one H100.", "DD-r²SCAN in our DFT code: both charges' relaxations, the points of both curves, and the searches for lower electronic states (144 atoms): 433 s on one H100.", "DD-r²SCAN relaxation of the perfect supercell, and band edges in the primitive cell, in our DFT code (144 atoms): 24 s on one H200.", "HISS in our DFT code: both charges' relaxations, the points of both curves, and the searches for lower electronic states (144 atoms): 497 s on one H100.", "HISS relaxation of the perfect supercell, and band edges in the primitive cell, in our DFT code (144 atoms): 34 s on one H200.", "r²SCAN in our DFT code: both charges' relaxations, the points of both curves, and the searches for lower electronic states (144 atoms): 1,617 s on 32 vCPUs (AMD EPYC 9755).", "r²SCAN relaxation of the perfect supercell, and band edges in the primitive cell, in our DFT code (144 atoms): 17 s on 32 vCPUs (AMD EPYC)."]}